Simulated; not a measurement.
{"formula": "CuMg14AlO16", "space_group": "Pmmm", "property": "Seebeck coefficient against doping and temperature", "of": {"carriers": "holes"}, "method": {"name": "Boltzmann equation at a constant relaxation time, on r²SCAN's bands with spin–orbit coupling", "program": "The DFT code and BoltzTraP2 26.3.1", "known_error": "In our only tests with gaps over 1 eV in r²SCAN, on three oxides and TiCoSb, whose gaps reach 2.2 eV, it fell short of all 14 measured coefficients, typically by a third. Our checks add no k-points between the lines that a note describes, so a value can occasionally be off by several times what they show, above all where many bands cross near an edge, as in a supercell."}, "notes": ["But for a few atoms, the crystal's cell is nearly 16 copies of a smaller one. The smaller cell's bands and phonon branches are folded into this one's zone, so a gap may be direct, or a state or mode lie at Γ, only by that folding.", "Each mass is that of one parabolic band with as many holes and the same conductivity or Seebeck coefficient.", "While one sign of carrier conducts, the coefficient depends on how the relaxation time changes with energy, and not on its length. The second set of values has scattering in proportion to the density of states, which in doped crystals missed measurements by more, nearly always falling short, and sometimes had the wrong sign.", "The highest power factor is sought among the dopings of 10¹⁷ to 10²¹ per cm³ that give the coefficient the carriers' own sign, and leave the Fermi level within 0.5 eV of the gap.", "Doping only moves the Fermi level in the static crystal's bands, which is crude at 10²¹ per cm³. Phonon drag and polarons are left out, and whether the crystal can be so doped or so heated isn't calculated.", "The remaining notes are on the crystal's structure and ground state.", "r²SCAN binds monovalent Cu in oxides too weakly against divalent Cu and the metal, by about 0.1 eV for each Cu atom in our test against measurement. So it makes Cu₂O unstable against CuO and Cu, though the real one is stable.", "r²SCAN puts Cu's and Ag's filled d levels too high, so such a compound's gap is typically 0.8 to 1.5 eV too narrow, and can close."], "caution": "Some of these results are doubtful; see the notes after them.", "values": {"net_doping_per_cm3": [1e+18, 1e+19, 1e+20, 1e+21], "seebeck_coefficient_microvolt_per_K": {"300 K": [699, 500, 300, 89], "600 K": [731, 532, 333, 123], "900 K": [661, 548, 350, 141]}, "seebeck_coefficient_with_scattering_by_density_of_states_microvolt_per_K": {"300 K": [742, 544, 344, 128], "600 K": [773, 575, 375, 161], "900 K": [45, 575, 388, 176]}, "seebeck_coefficient_by_axis_microvolt_per_K": {"a": {"300 K": [700, 501, 302, 90], "600 K": [732, 533, 334, 124], "900 K": [716, 549, 350, 141]}, "b": {"300 K": [598, 399, 195, -66], "600 K": [633, 436, 235, 38], "900 K": [-667, 406, 278, 104]}, "c": {"300 K": [626, 427, 225, -1], "600 K": [643, 457, 257, 45], "900 K": [-938, -104, 268, 66]}}, "conductivity_over_relaxation_time_1e18_per_ohm_m_s": {"300 K": [0.0067, 0.067, 0.67, 6.5], "600 K": [0.0065, 0.065, 0.65, 6.5], "900 K": [0.0068, 0.065, 0.64, 6.4]}, "conductivity_over_relaxation_time_by_axis_1e18_per_ohm_m_s": {"a": {"300 K": [0.02, 0.2, 2.0, 19], "600 K": [0.019, 0.2, 1.9, 19], "900 K": [0.02, 0.19, 1.9, 19]}, "b": {"300 K": [0.00027, 0.0027, 0.024, 0.056], "600 K": [0.00012, 0.0012, 0.011, 0.047], "900 K": [0.00042, 0.0008, 0.0073, 0.045]}, "c": {"300 K": [1.6e-05, 0.00016, 0.0015, 0.0062], "600 K": [8.7e-06, 8.6e-05, 0.00082, 0.0047], "900 K": [0.00034, 9.3e-05, 0.00058, 0.0038]}}, "undoped_seebeck_coefficient_microvolt_per_K": {"600 K": -863, "900 K": -593}, "undoped_seebeck_coefficient_with_scattering_by_density_of_states_microvolt_per_K": {"600 K": -1009, "900 K": -679}, "undoped_seebeck_coefficient_by_axis_microvolt_per_K": {"a": {"600 K": -566, "900 K": -379}, "b": {"600 K": -1062, "900 K": -737}, "c": {"600 K": -1066, "900 K": -740}}, "undoped_conductivity_over_relaxation_time_1e18_per_ohm_m_s": {"600 K": 6.7e-05, "900 K": 0.0053}, "undoped_conductivity_over_relaxation_time_by_axis_1e18_per_ohm_m_s": {"a": {"600 K": 8.1e-05, "900 K": 0.0065}, "b": {"600 K": 6.2e-05, "900 K": 0.0049}, "c": {"600 K": 5.8e-05, "900 K": 0.0046}}, "undoped_carriers_of_each_sign_per_cm3": {"600 K": 860000000000000.0, "900 K": 7.1e+16}, "fermi_level_below_the_valence_band_top_eV": {"300 K": [-0.16, -0.1, -0.04, 0.05], "600 K": [-0.35, -0.23, -0.11, 0.05], "900 K": [-0.55, -0.37, -0.19, 0.03]}, "conductivity_mass_in_electron_masses": {"300 K": [4.2, 4.2, 4.2, 4.3], "600 K": [4.3, 4.3, 4.3, 4.4], "900 K": [4.4, 4.4, 4.4, 4.4]}, "seebeck_mass_in_electron_masses": {"300 K": [4.9, 4.9, 4.7, 3.2], "600 K": [3.1, 3.1, 3.1, 2.3], "900 K": [2.4, 2.4, 2.3, 1.9]}, "highest_power_factor_over_relaxation_time_1e10_W_per_m_K2_s": {"300 K": 8.2, "600 K": 12, "900 K": 14}, "doping_at_that_power_factor_per_cm3": {"300 K": 4e+20, "600 K": 5e+20, "900 K": 6e+20}, "seebeck_coefficient_at_that_power_factor_microvolt_per_K": {"300 K": 184, "600 K": 185, "900 K": 189}, "gap_of_these_bands_eV": 1.23}, "structure": {"cell": {"a": 4.176, "b": 8.404, "c": 8.468}, "sites": [["Cu", "1a", 0, 0, 0], ["Mg", "1e", 0, 0.5, 0], ["Mg", "1g", 0, 0.5, 0.5], ["Mg", "2o", 0.5, 0.2472, 0], ["Mg", "2p", 0.5, 0.2499, 0.5], ["Mg", "2s", 0.5, 0, 0.2447], ["Mg", "2t", 0.5, 0.5, 0.248], ["Mg", "4u", 0, 0.2477, 0.2453], ["Al", "1c", 0, 0, 0.5], ["O", "1b", 0.5, 0, 0], ["O", "1d", 0.5, 0, 0.5], ["O", "1f", 0.5, 0.5, 0], ["O", "1h", 0.5, 0.5, 0.5], ["O", "2m", 0, 0.262, 0], ["O", "2n", 0, 0.237, 0.5], ["O", "2q", 0, 0, 0.2844], ["O", "2r", 0, 0.5, 0.2558], ["O", "4v", 0.5, 0.2486, 0.2507]], "relaxed_in": "r²SCAN", "starting_structure": "a calculated one from the Materials Project"}, "ground_state": {"method": "r²SCAN", "program": "dft", "energy_above_hull_meV_per_atom": 55, "magnetic_order": "none"}, "notes_on_the_results": {"notes": ["The undoped crystal's own electrons and holes change the coefficient by 10 μV/K or more up to 10¹⁸ per cm³ at 900 K, and the second set's often at heavier doping and lower temperature too. Those values hang on the gap, and on giving electrons and holes the same relaxation time. r²SCAN usually makes a gap too narrow. HSE06 gives these bands a gap of 2.64 eV.", "The bands have a gap of 1.23 eV, against a gap of 1.24 eV without spin–orbit coupling.", "Within 0.3 eV of their top, the valence bands have maxima at the zone-boundary point k = (0.5, 0, 0.5) (one valley). Here k is in the reciprocal axes of the conventional cell. Valleys with a barrier of under 15 meV between them count as one. Where two bands cross, the interpolation can make the crossing look like a valley.", "The sums count the calculated bands' states within 1.2 eV of the band edges, with BoltzTraP2's limit on the Fermi function's argument (fd._FD_XMAX) set to 60. For the second set, our script finds the mean squared velocity at each energy in bins of 0.005 meV, on up to eight randomly shifted k-meshes.", "BoltzTraP2 interpolated the bands from 322 k-points that symmetry leaves distinct, and misses further points near the edges by about 1 meV. The crystal's lattice planes lie up to 8.5 Å apart, so each k-point near a band edge was put on a line of 16 across the zone, at right angles to those planes. As a check, the sums were repeated with lines of half as many, and with a Fourier series that is smoother from one line to the next, each time with other random shifts. That changes the given tables of Seebeck coefficients and conductivities by 4% or less, with a coefficient's size taken as at least 86 μV/K and at most 500.", "The undoped values hang on the gap, and the coefficient above all on the assumption that electrons and holes have the same relaxation time. At 600 and 900 K they hold only for a perfect crystal, since a real one's defects can outnumber so few carriers. At 300 K so few carriers cross the gap that they aren't given.", "The values without an axis are for grains of all orientations side by side. It can conduct under 5% as well along b and along c as it does at best, so the coefficient there is of little use, and a few carriers of the other sign can set it.", "The remaining notes are on the crystal's structure and ground state.", "Learned potentials relaxed some other structures of this formula and put them higher, and DFT didn't calculate them, so one may still be lower."]}, "run_times": {"this_property": ["r²SCAN+SOC single point with band energies, 3 runs (32 atoms, 32 k-points): from 26 s (bands at 27 k-points) to 56 s (bands at 88 k-points) on 16 vCPUs (AMD EPYC), summing to 2.0 min.", "r²SCAN+SOC single point with band energies, 2 runs (32 atoms, 32 k-points, bands at 107 k-points): 2.6 to 5.6 min each on 16 vCPUs (Intel Xeon).", "BoltzTraP2, band interpolation and Boltzmann transport, 3 runs (32 atoms, 4 bands): from 4 s (220 irreducible k-points) to 5 s (322 irreducible k-points) on 4 vCPUs (AMD EPYC), summing to 14 s.", "BoltzTraP2, band interpolation and search for valleys (32 atoms, 4 bands, 114 irreducible k-points): 2 s on 4 vCPUs (AMD EPYC).", "Together these used 2.7 vCPU-hours."]}}